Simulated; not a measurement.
{"formula": "CdSb2S3Br2", "space_group": "C2/m", "property": "electric field gradients and quadrupole couplings", "method": {"name": "r²SCAN+rVV10", "program": "dft", "known_error": "In our tests on 74 crystals, 83 quadrupole couplings of various elements lay typically 10% from the measured ones, and within 25% four times in five, though small ones can be far off."}, "notes": ["The gradients are for atoms at rest. Vzz is the tensor's principal value of largest size. A coupling is the size of eQVzz/h, for the isotope's tabulated quadrupole moment Q (Stone, IAEA, INDC(NDS)-0833, 2021). A site's number counts its element's sites in the structure's order.", "Spin–orbit coupling is left out, which can move the gradients at and beside Sb. In our tests it moved some heavy elements' by next to nothing, and Bi's in Bi₂Se₃ by over half.", "The remaining notes are on the crystal's structure and ground state.", "The gap in r²SCAN+rVV10 is typically 20 to 30% too narrow, by our tests."], "caution": "Some of these results are doubtful; see the notes after them.", "structure": {"cell": {"a": 20.582, "b": 3.902, "c": 12.102, "beta": 119.48}, "sites": [["Cd", "4i", 0.1477, 0, 0.4405], ["Sb", "4i", 0.2058, 0, 0.0905], ["Sb", "4i", 0.452, 0, 0.212], ["S", "4i", 0.0332, 0, 0.2111], ["S", "4i", 0.1824, 0, 0.871], ["S", "4i", 0.3961, 0, 0.9778], ["Br", "4i", 0.289, 0, 0.6528], ["Br", "4i", 0.3985, 0, 0.4586]], "relaxed_in": "r²SCAN+rVV10", "starting_structure": "a calculated one from the Open Quantum Materials Database"}, "values": {"sites": {"Cd": {"Vzz_1e21_V_per_m2": -4.01, "asymmetry": 0.02}, "Sb1": {"Vzz_1e21_V_per_m2": -22.2, "asymmetry": 0.08, "isotope": "121Sb", "quadrupole_coupling_size_MHz": 291, "highest_NQR_line_MHz": 87.2}, "Sb2": {"Vzz_1e21_V_per_m2": -21.0, "asymmetry": 0.2, "isotope": "121Sb", "quadrupole_coupling_size_MHz": 276, "highest_NQR_line_MHz": 82.1}, "S1": {"Vzz_1e21_V_per_m2": -11.0, "asymmetry": 0.57, "isotope": "33S", "quadrupole_coupling_size_MHz": 18.5, "highest_NQR_line_MHz": 9.75}, "S2": {"Vzz_1e21_V_per_m2": 7.29, "asymmetry": 0.65, "isotope": "33S", "quadrupole_coupling_size_MHz": 12.2, "highest_NQR_line_MHz": 6.53}, "S3": {"Vzz_1e21_V_per_m2": 6.6, "asymmetry": 0.93, "isotope": "33S", "quadrupole_coupling_size_MHz": 11.1, "highest_NQR_line_MHz": 6.28}, "Br1": {"Vzz_1e21_V_per_m2": -3.36, "asymmetry": 0.86, "Vzz_axis": "along b", "isotope": "79Br", "quadrupole_coupling_size_MHz": 25.1, "highest_NQR_line_MHz": 14.0}, "Br2": {"Vzz_1e21_V_per_m2": -14.9, "asymmetry": 0.13, "Vzz_axis": "at 85° to its shortest bond (to Cd)", "isotope": "79Br", "quadrupole_coupling_size_MHz": 111, "highest_NQR_line_MHz": 55.6}}}, "ground_state": {"method": "r²SCAN+rVV10", "program": "dft", "energy_above_hull_meV_per_atom": 6, "magnetic_order": "none"}, "notes_on_the_results": {"notes": ["By Löwdin's projections, Br1's p orbital along the axis of Vzz holds 1.89 electrons, and the two across it 1.86 each on average; Br2's p orbital along the axis of Vzz holds 1.94 electrons, and the two across it 1.84 each on average. These counts move charge from anions to cations, so they compare only between sites with like neighbours, and to about 0.03 electron. In our tests an imbalance of under 0.2 electron followed the gradient poorly.", "Where the asymmetry is near 1, Vzz's sign and axis say little."]}, "run_times": {"this_property": ["r²SCAN+rVV10 single point with electric field gradients (16 atoms, 90 k-points): 9 s on 16 vCPUs (AMD EPYC).", "r²SCAN+rVV10 single point (16 atoms, 90 k-points): 14 s on 16 vCPUs (AMD EPYC).", "Together these used 6.1 vCPU-minutes."]}}